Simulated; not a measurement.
{"formula": "Cs3Sr2USe6", "space_group": "C2/m", "property": "orbital make-up of the electronic states", "method": {"name": "r²SCAN+rVV10, with Löwdin's projections of the states", "program": "our DFT code", "known_error": "In our tests on 61 crystals, our DFT code and VASP agreed within 0.05 eV on a centre and 1 point on a share nine times in ten, but another choice of orbitals often changes a share by 10 to 60% of itself, and typically moves a centre by 0.1 eV, or by 0.3 for an early metal's d and 0.7 for a metal's p."}, "notes": ["Our DFT code projects the states on free atoms' orbitals, made orthogonal by Löwdin's method, and our own script averages over energy, so counts and shares are approximate.", "A shell's centre is the mean energy of the middle 80% of its filled states, over all its element's atoms, and its marks are the means around their 10% and 90% points. Its count includes its share of the bonds, so a formally empty shell has one too.", "Energies are from the valence-band top, and states are counted down to −12 eV, or −17 for Cs 5p, U 6d and Se 4p. A shell may have gaps between its marks, so its centre is a mean and needn't be a level. Weight in a distant band can pull a mark far out, and the centre too.", "In reality the 5f states of U are much changed by spin–orbit coupling and by correlation, which are left out, so their figures are only a rough guide.", "The shares of the highest filled and the lowest empty state are means over any states that are degenerate with them. Those within 0.3 eV can differ, since a flatter band nearby can outweigh that state.", "The rest of the states lies in shells that aren't named, such as most elements' outer s, or in no orbital, as between the atoms. Most metals' empty p shells aren't projected on, so their neighbours' counts and shares take in part of that weight.", "The empty d shell of Sr is projected on for the shares, and not for the counts.", "The empty d shell of Cs isn't projected on, so the other atoms' shares take in part of that weight.", "The d shells of Sr and U are wide enough to take in part of the neighbours' states, so their weight in the filled states can be too high.", "These states are calculated without spin–orbit coupling, which would split Cs 5p and Se 4p.", "The remaining notes are on the crystal's structure and ground state.", "A partly filled 5f shell has several states in r²SCAN, and a calculation can end in one that is up to 0.1 eV per atom above the lowest, with another gap and another ranking of the magnetic orders.", "The ground state's moments on uranium are the spins alone, without the orbital moments that spin–orbit coupling brings. The real moments on uranium, and their order, may be quite different, or they may vanish.", "r²SCAN puts the filled 5f levels of uranium too high and the empty ones too low, so the real gap may be much wider than r²SCAN's.", "With spin–orbit coupling a gap in r²SCAN+rVV10 is usually too narrow, so it needn't be nearer the real one than the gap without.", "r²SCAN+rVV10 can choose the wrong magnetic order, or give one to a crystal that really has none."], "caution": "The crystal's structure or ground state is in some doubt; see the notes after the results.", "structure": {"cell": {"a": 7.648, "b": 13.207, "c": 8.641, "beta": 106.99}, "sites": [["Cs", "2a", 0, 0, 0], ["Cs", "4g", 0, 0.3232, 0], ["Sr", "4h", 0, 0.1656, 0.5], ["U", "2d", 0, 0.5, 0.5], ["Se", "4i", 0.2658, 0, 0.6951], ["Se", "8j", 0.2136, 0.3495, 0.6898]], "relaxed_in": "r²SCAN+rVV10", "starting_structure": "a calculated one from the Alexandria database"}, "values": {"filled_shells": {"Cs 5p": {"electrons_per_atom": 6.0, "centre_eV": -8.13, "lower_mark_eV": -8.5, "upper_mark_eV": -7.9}, "U 6d": {"electrons_per_atom": 2.6, "centre_eV": null, "lower_mark_eV": null, "upper_mark_eV": -1.5}, "U 5f": {"electrons_per_atom": 2.8, "centre_eV": -0.53, "lower_mark_eV": -1.1, "upper_mark_eV": 0.0}, "Se 4p": {"electrons_per_atom": 5.0, "centre_eV": -1.23, "lower_mark_eV": -2.2, "upper_mark_eV": -0.5}}, "shares_within_0.3_eV_of_the_valence_band_top_percent": {"U 5f": 60, "Se 4p": 37, "Sr 4d": 1, "the rest": 2}, "shares_within_0.3_eV_of_the_conduction_band_bottom_percent": {"U 5f": 67, "Se 4p": 24, "Sr 4d": 3, "the rest": 5}, "shares_of_the_highest_filled_state_percent": {"U 5f": 99, "Se 4p": 1}, "shares_of_the_lowest_empty_state_percent": {"U 5f": 72, "Se 4p": 17, "Sr 4d": 5, "the rest": 6}}, "ground_state": {"method": "r²SCAN+rVV10", "program": "our DFT code", "energy_above_hull_meV_per_atom": 0, "magnetic_order": "antiferromagnetic"}, "notes_on_the_results": {"notes": ["Part of U 6d lies far down, among the s bands, which pull its lower mark down to −11.5 eV, and can pull its centre too, which comes out at −3.35 eV, so neither is given as a value.", "The highest energy at which Cs 5p holds most of the states is −7.85 eV, and the next band begins 5.20 eV above that.", "The remaining notes are on the crystal's structure and ground state.", "The spins lie 7.6 Å or more apart and hardly couple, so they would be paramagnetic at all but the lowest temperatures.", "The ground state's band edges weren't searched for again with spin–orbit coupling, so its gap with that may be too wide."]}, "run_times": {"this_property": ["Our DFT code, r²SCAN+rVV10 single point with density of states, 2 runs (24 atoms, 36 k-points, 280-point k-mesh for the density of states, spin-polarised): 3.3 to 4.2 min each on 16 vCPUs (AMD EPYC).", "Of these, the runs added for the analysis of the shells (methods run: r²SCAN+rVV10) used 53 vCPU-minutes.", "Of these, the runs added for the analysis of the band edges (methods run: r²SCAN+rVV10) used 67 vCPU-minutes.", "A calculation may also rest on runs that weren't added for it."]}}